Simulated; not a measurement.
{"formula": "SrBi4Fe5O15", "space_group": "P1", "property": "electric field gradients and quadrupole couplings", "method": {"name": "r²SCAN+U (U = 2.5 eV on Fe)", "program": "dft", "known_error": "In our tests on 74 crystals, none a known magnet or with a U, 83 quadrupole couplings lay typically 10% from the measured ones, but small ones can be far off, and in four salts with nearly degenerate d orbitals Fe's Mössbauer splittings were mostly 1.6 to 3 times too large."}, "notes": ["The gradients are for atoms at rest. Vzz is the tensor's principal value of largest size. A coupling is the size of eQVzz/h, for the isotope's tabulated quadrupole moment Q (Stone, IAEA, INDC(NDS)-0833, 2021, and for Bi arXiv:2503.19488). A site's number counts its element's sites in the structure's order. The gradients are calculated with harder PAW data than usual, which can change the gradients at elements other than Bi by about a tenth.", "Spin–orbit coupling is left out, which can move the gradients at and beside Bi. In our tests it moved some heavy elements' by next to nothing, and Bi's in Bi₂Se₃ by over half.", "The gradients are those of the magnetic state, whose order, uneven filling of the orbitals or slight distortion can give a site a gradient or an asymmetry that the structure's symmetry forbids. Where it makes a site's atoms differ, the largest is given. An NQR line leaves out the hyperfine field of that order, which would split it.", "The remaining notes are on the crystal's structure and ground state.", "In our tests on oxides, the gap in r²SCAN with a U missed measured ones by 0.5 eV on average, and was about as often too wide as too narrow.", "r²SCAN+U can choose the wrong magnetic order, or give one to a crystal that really has none."], "caution": "Some of these results are doubtful; see the notes after them.", "structure": {"cell": {"a": 5.346, "b": 7.036, "c": 9.986, "alpha": 113.95, "beta": 102.93, "gamma": 91.6}, "sites": [["Sr", "1a", 0.0057, -0.0076, 0.0233], ["Bi", "1a", 0.2543, 0.798, 0.4465], ["Bi", "1a", 0.452, 0.5977, 0.8583], ["Bi", "1a", 0.6413, 0.3804, 0.2525], ["Bi", "1a", 0.8501, 0.1722, 0.646], ["Fe", "1a", 0.181, 0.287, 0.4118], ["Fe", "1a", 0.3929, 0.0927, 0.8195], ["Fe", "1a", 0.5696, 0.9025, 0.2094], ["Fe", "1a", 0.7805, 0.6878, 0.6175], ["Fe", "1a", 0.9852, 0.4941, 1.0217], ["O", "1a", 0.0187, 0.3988, 0.1704], ["O", "1a", 0.0593, 0.9148, 0.6669], ["O", "1a", 0.1462, 0.302, 0.87], ["O", "1a", 0.2263, 0.1839, 0.5588], ["O", "1a", 0.2712, 0.7133, 0.0786], ["O", "1a", 0.3691, 0.123, 0.2647], ["O", "1a", 0.4468, 0.5268, 0.4688], ["O", "1a", 0.4744, -0.0159, 0.9614], ["O", "1a", 0.5606, 0.9238, 0.6603], ["O", "1a", 0.6236, 0.8388, 0.3798], ["O", "1a", 0.657, 0.3255, 0.8697], ["O", "1a", 0.7485, 0.7151, 0.0731], ["O", "1a", 0.8219, 0.636, 0.7882], ["O", "1a", 0.8452, 0.1138, 0.2631], ["O", "1a", 0.9403, 0.5027, 0.4647]], "relaxed_in": "r²SCAN+U (U = 2.5 eV on Fe)", "starting_structure": "a calculated one from the Materials Project"}, "values": {"sites": {"Sr": {"Vzz_1e21_V_per_m2": 5.87, "asymmetry": 0.62, "isotope": "87Sr", "quadrupole_coupling_size_MHz": 43.3, "highest_NQR_line_MHz": 6.99}, "Bi1": {"Vzz_1e21_V_per_m2": -40.5, "asymmetry": 0.07, "Vzz_axis": "at 28° to its shortest bond (to O)", "isotope": "209Bi", "quadrupole_coupling_size_MHz": 414, "highest_NQR_line_MHz": 68.9}, "Bi2": {"Vzz_1e21_V_per_m2": -43.4, "asymmetry": 0.18, "Vzz_axis": "at 21° to its shortest bond (to O)", "isotope": "209Bi", "quadrupole_coupling_size_MHz": 443, "highest_NQR_line_MHz": 73.7}, "Bi3": {"Vzz_1e21_V_per_m2": -44.9, "asymmetry": 0.18, "Vzz_axis": "at 32° to its shortest bond (to O)", "isotope": "209Bi", "quadrupole_coupling_size_MHz": 458, "highest_NQR_line_MHz": 76.1}, "Bi4": {"Vzz_1e21_V_per_m2": -40.0, "asymmetry": 0.12, "Vzz_axis": "at 26° to its shortest bond (to O)", "isotope": "209Bi", "quadrupole_coupling_size_MHz": 409, "highest_NQR_line_MHz": 68.0}, "Fe1": {"Vzz_1e21_V_per_m2": 2.95, "asymmetry": 0.89}, "Fe2": {"Vzz_1e21_V_per_m2": -2.84, "asymmetry": 0.55}, "Fe3": {"Vzz_1e21_V_per_m2": -3.23, "asymmetry": 0.66}, "Fe4": {"Vzz_1e21_V_per_m2": -3.34, "asymmetry": 0.67}, "Fe5": {"Vzz_1e21_V_per_m2": -2.37, "asymmetry": 0.56}, "O1": {"Vzz_1e21_V_per_m2": 2.99, "asymmetry": 0.76, "isotope": "17O", "quadrupole_coupling_size_MHz": 1.85, "highest_NQR_line_MHz": 0.509}, "O2": {"Vzz_1e21_V_per_m2": -3.0, "asymmetry": 0.41, "isotope": "17O", "quadrupole_coupling_size_MHz": 1.86, "highest_NQR_line_MHz": 0.539}, "O3": {"Vzz_1e21_V_per_m2": -4.14, "asymmetry": 0.28, "isotope": "17O", "quadrupole_coupling_size_MHz": 2.56, "highest_NQR_line_MHz": 0.757}, "O4": {"Vzz_1e21_V_per_m2": -2.15, "asymmetry": 0.55, "isotope": "17O", "quadrupole_coupling_size_MHz": 1.33, "highest_NQR_line_MHz": 0.379}, "O5": {"Vzz_1e21_V_per_m2": 10.1, "asymmetry": 0.56, "isotope": "17O", "quadrupole_coupling_size_MHz": 6.28, "highest_NQR_line_MHz": 1.79}, "O6": {"Vzz_1e21_V_per_m2": 6.62, "asymmetry": 0.93, "isotope": "17O", "quadrupole_coupling_size_MHz": 4.09, "highest_NQR_line_MHz": 1.1}, "O7": {"Vzz_1e21_V_per_m2": -2.3, "asymmetry": 0.4, "isotope": "17O", "quadrupole_coupling_size_MHz": 1.42, "highest_NQR_line_MHz": 0.415}, "O8": {"Vzz_1e21_V_per_m2": 2.81, "asymmetry": 0.98, "isotope": "17O", "quadrupole_coupling_size_MHz": 1.74, "highest_NQR_line_MHz": 0.462}, "O9": {"Vzz_1e21_V_per_m2": -2.33, "asymmetry": 0.67, "isotope": "17O", "quadrupole_coupling_size_MHz": 1.44, "highest_NQR_line_MHz": 0.403}, "O10": {"Vzz_1e21_V_per_m2": 2.69, "asymmetry": 0.68, "isotope": "17O", "quadrupole_coupling_size_MHz": 1.67, "highest_NQR_line_MHz": 0.464}, "O11": {"Vzz_1e21_V_per_m2": -2.99, "asymmetry": 0.36, "isotope": "17O", "quadrupole_coupling_size_MHz": 1.85, "highest_NQR_line_MHz": 0.542}, "O12": {"Vzz_1e21_V_per_m2": -8.94, "asymmetry": 0.62, "isotope": "17O", "quadrupole_coupling_size_MHz": 5.53, "highest_NQR_line_MHz": 1.56}, "O13": {"Vzz_1e21_V_per_m2": 3.7, "asymmetry": 0.75, "isotope": "17O", "quadrupole_coupling_size_MHz": 2.29, "highest_NQR_line_MHz": 0.632}, "O14": {"Vzz_1e21_V_per_m2": -7.6, "asymmetry": 0.69, "isotope": "17O", "quadrupole_coupling_size_MHz": 4.7, "highest_NQR_line_MHz": 1.31}, "O15": {"Vzz_1e21_V_per_m2": -4.91, "asymmetry": 0.38, "isotope": "17O", "quadrupole_coupling_size_MHz": 3.04, "highest_NQR_line_MHz": 0.888}}}, "ground_state": {"method": "r²SCAN+U", "program": "dft", "energy_above_hull_meV_per_atom": 37, "magnetic_order": "ferrimagnetic"}, "notes_on_the_results": {"notes": ["By Löwdin's projections, Bi1's p orbital along the axis of Vzz holds 0.63 electrons, and the two across it 0.53 each on average; Bi2's p orbital along the axis of Vzz holds 0.65 electrons, and the two across it 0.53 each on average; Bi3's p orbital along the axis of Vzz holds 0.64 electrons, and the two across it 0.52 each on average. These counts move charge from anions to cations, so they compare only between sites with like neighbours, and to about 0.03 electron. In our tests an imbalance of under 0.2 electron followed the gradient poorly.", "Where the asymmetry is near 1, Vzz's sign and axis say little.", "The remaining notes are on the crystal's structure and ground state.", "The crystal's relaxation moved far from the starting structure.", "The electrons with a U may settle in several states, and this is the lowest that a search found in this cell."]}, "run_times": {"this_property": ["r²SCAN+U single point with electric field gradients (25 atoms, 144 k-points, spin-polarised, 800 eV cutoff): 4.8 min on 16 vCPUs (AMD EPYC).", "r²SCAN+U single point (25 atoms, 144 k-points, spin-polarised): 2.1 min on 16 vCPUs (AMD EPYC).", "Together these used 1.9 vCPU-hours."]}}